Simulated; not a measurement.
{"formula": "KLuSiS4", "space_group": "P2_1", "property": "refractive index and optical absorption", "method": {"name": "r²SCAN by independent particles, moved to HSE06's gap, without excitons, local fields, phonons or spin–orbit coupling", "program": "dft", "known_error": "In our tests on 54 crystals with direct gaps over 1.2 eV, it missed the refractive index measured below the gap by 3% on average, while Abbe numbers were about a quarter too high, and absorption near the edge was often only half the measured."}, "notes": ["The onsets share the error of HSE06's gap. In our tests on 150 semiconductors to which it gave 1 to 4 eV, HSE06 missed the measured gap by 0.3 eV on average, and was up to about 1 eV too narrow in ionic ones.", "Coordinates of k are in the reciprocal axes of the conventional cell.", "The remaining notes are on the crystal's structure and ground state.", "The gap in r²SCAN is typically 20 to 30% too narrow, by our tests."], "caution": "The crystal's structure or ground state is in some doubt; see the notes after the results.", "values": {"refractive_index_at_long_wavelengths": 2.14, "electronic_permittivity": 4.56, "refractive_index_at_589_nm": 2.21, "refractive_index_at_589_nm_by_polarisation": {"nearly perpendicular to the ab plane": 2.15, "along b": 2.2, "at 3° from a": 2.26}, "birefringence_at_long_wavelengths": 0.09, "birefringence_at_589_nm": 0.105, "abbe_number": 22, "onset_of_direct_absorption_at_1_per_μm_eV": 4.26, "onset_above_band_gap_eV": 0.26, "onset_of_direct_absorption_at_10_per_μm_eV": 4.74, "direct_absorption_at_589_nm_per_μm": 0, "efficiency_of_an_ideal_solar_cell_0.5_μm_thick_by_direct_absorption_percent": 0.0}, "structure": {"cell": {"a": 6.319, "b": 6.575, "c": 8.564, "beta": 107.51}, "sites": [["K", "2a", 0.2345, 0, 0.4362], ["Lu", "2a", 0.2697, 0.0218, 0.9506], ["Si", "2a", 0.2776, 0.4831, 0.1717], ["S", "2a", 0.0718, 0.4245, 0.9306], ["S", "2a", 0.078, 0.4846, 0.3279], ["S", "2a", 0.4781, 0.7505, 0.783], ["S", "2a", 0.4786, 0.7485, 0.1965]], "relaxed_in": "r²SCAN", "starting_structure": "a guess, made by putting other elements into another crystal's structure, and relaxing or resizing it with learned potentials"}, "ground_state": {"method": "r²SCAN", "program": "dft", "energy_above_hull_meV_per_atom": 0, "magnetic_order": "none"}, "notes_on_the_results": {"notes": ["Every transition is moved up by 0.67 eV, which makes the least direct gap 4.05 eV, as in HSE06. The band gap in HSE06 is 3.99 eV, and without phonons nothing is absorbed between the two.", "The transition across r²SCAN's least direct gap, at the zone-boundary point k = (0.5, 0, −0.5), is forbidden or nearly so: its Kane energy 2|p|²/m is under 0.01 eV. The first transition at that point whose mean Kane energy is 1 eV or more lies 1.09 eV higher.", "Some polarisation reaches 1 per μm at 4.24 eV, and at 4.35 eV all of them do, a spread of 0.12 eV. The first polarisation lies nearly perpendicular to the bc plane and the last along b, 90° apart.", "Up to 11 eV, the mean ε₂, smoothed by 0.1 eV, has a peak of 8.3 at 8.2 eV.", "The remaining notes are on the crystal's structure and ground state.", "Learned potentials relaxed some other structures of this formula and put them higher, and DFT didn't calculate them, so one may still be lower."]}, "run_times": {"this_property": ["HSE06 single point with band energies (14 atoms, 3×3×3 k-mesh, bands at 9 k-points): 23 s on 16 vCPUs (AMD EPYC).", "r²SCAN single point with independent-particle optics (14 atoms, 60 k-points, 135 bands, k·p interpolation between the k-points): 2.3 min on 4 vCPUs (AMD EPYC).", "r²SCAN single point with independent-particle optics (14 atoms, 60 k-points, 1 k-point for the optics, 38 empty bands): 50 s on 4 vCPUs (AMD EPYC).", "Together these used 19 vCPU-minutes."]}}